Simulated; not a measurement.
{"property": "how strain changes a point defect's energies", "host": "bcc Ta", "formula": "Ta", "defect": "Zn on a site of Ta", "symbol": "Zn_Ta", "method": "Plane-wave PAW DFT, in a supercell of 128 sites with 6×6×6 k-points, Methfessel–Paxton smearing of 0.2 eV and the defect's own symmetry, at 0 K and without vibrations, dispersion or spin–orbit coupling. It started on that site and was rattled and relaxed, and no other site was searched. PBEsol relaxed the atoms to 0.005 eV/Å without strain, and to 0.01 at each strain of the series. r²SCAN and RPBE each moved the atoms again, without strain. Each method has its own lattice and elastic constants, and its cutoff's middle is 390 eV in PBEsol, 450 eV in r²SCAN and 390 eV in RPBE. Each relaxed cell was searched for lower electronic states of that symmetry. A strained one starts from the unstrained structure and magnetic order, so another form may come lower under strain. Dipoles come from the stress less the perfect supercell's, averaged over the defect's own symmetry.", "known_error": "On about 4×4×4 k-points the main method (PBEsol, or RPBE in Fe, Co and Ni) missed 63 measured volumes of solutes and vacancies in elemental metals by just over 25% of their mean size on average, with every clear sign right, which narrowly fails a mark that was set beforehand. It was worst in iron and for both vacancies that were checked, whose contractions came out about twice the measured ones. No compound was checked. The series' departures from straight lines depend on the k-mesh, and are unsure.", "definitions": "Strain and stress are positive in tension. The conventional cell's a lies along x and its b in the plane of x and y, and tensors are listed as xx, yy, zz, yz, xz and xy. The elastic dipole is minus the formation energy's slope in the strain, with the atoms' chemical potentials fixed. The relaxation volume is that energy's slope in the pressure, where 1 Å³ is 6.24 meV/GPa. It's the crystal's change of volume at a fixed number of sites. An atom's listed neighbours are only its nearest, and may leave out bonds that are over about a tenth longer. Under biaxial strain the crystal is a film on the named plane with a free face, and under uniaxial stress a bar along the named direction with free sides, both by linear elasticity.", "notes": [], "host_crystal": {"space_group": "Im-3m", "a_b_c_Å": {"PBEsol": [3.281, 3.281, 3.281], "r²SCAN": [3.304, 3.304, 3.304], "RPBE": [3.339, 3.339, 3.339]}, "volume_per_atom_Å3": {"PBEsol": 17.65, "r²SCAN": 18.04, "RPBE": 18.61}, "bulk_modulus_GPa": {"PBEsol": 206, "r²SCAN": 201, "RPBE": 186}, "elastic_constants_in_PBEsol_GPa": {"C11": 286, "C12": 166, "C44": 77}}, "structure_in_PBEsol": {"point_group_within_0.04_Å": "m-3m", "in_words": "One Zn has 8 Ta at 2.85 Å, and lies on a site of Ta, which in the perfect crystal has 8 neighbours at a mean 2.84 Å.", "nearest_atoms_Å": ["Zn 0.00 0.00 0.00", "Ta 1.65 1.65 -1.65", "Ta -1.65 -1.65 1.65", "Ta -1.65 -1.65 -1.65", "Ta -1.65 1.65 -1.65", "Ta 1.65 1.65 1.65", "Ta 1.65 -1.65 -1.65", "Ta 1.65 -1.65 1.65", "Ta -1.65 1.65 1.65"]}, "Bader_charges_and_volumes_in_PBEsol": "Zn -0.54 e and 15.7 Å³", "elastic_dipole_eV": {"PBEsol": [-4.1, -4.1, -4.1, 0.0, 0.0, 0.0], "r²SCAN": [-4.2, -4.2, -4.2, 0.0, 0.0, 0.0], "RPBE": [-3.3, -3.3, -3.3, 0.0, 0.0, 0.0]}, "relaxation_volume_Å3": {"PBEsol": -3.2, "r²SCAN": -3.4, "RPBE": -2.9}, "slopes_of_the_formation_energy": {"meV_per_%_of_biaxial_strain": {"(1 1 0)": {"PBEsol": 39, "r²SCAN": 41, "RPBE": 33}}, "meV_per_%_of_strain_under_uniaxial_stress": {"[1 0 0]": {"PBEsol": 11, "r²SCAN": 11, "RPBE": 8}}}, "agreement_of_the_methods": "Each of the defect's volumes and slopes has 3 methods. Of the 3 that aren't close to zero, they agree on every sign, and their range is a median 20% of the largest size.", "series_in_PBEsol": {"hydrostatic_pressure": {"volume_change_%": [-1.5, 0.0, 1.5], "pressure_GPa": [3.18, 0.0, -3.0], "defect": {"change_in_formation_energy_meV": [-65, 0, 58], "mean_distance_from_Zn_to_its_8_nearest_Ta_Å": [2.83, 2.849, 2.868]}}, "biaxial_strain_on_(1 1 0)": {"strain_%": [-2.0, -1.0, 0.0, 1.0, 2.0], "stress_GPa": [-6.45, -3.11, 0.0, 2.81, 5.25], "volume_change_per_unit_strain": 0.96, "defect": {"change_in_formation_energy_meV": [-116, -49, 0, 30, 44], "mean_distance_from_Zn_to_its_8_nearest_Ta_Å": [2.822, 2.836, 2.849, 2.861, 2.87]}}, "uniaxial_stress_along_[1 0 0]": {"strain_%": [-1.0, 0.0, 1.0], "stress_GPa": [-1.66, 0.0, 1.61], "volume_change_per_unit_strain": 0.26, "defect": {"change_in_formation_energy_meV": [-16, 0, 6], "mean_distance_from_Zn_to_its_8_nearest_Ta_Å": [2.845, 2.849, 2.852]}}}, "run_times": ["PBEsol relaxation, in the DFT code (128 atoms): 135 s on 32 vCPUs (Intel Xeon).", "PBEsol relaxation and search for lower states of the perfect supercell, in the DFT code (128 atoms): 123 s on 32 vCPUs (AMD EPYC).", "PBEsol relaxation and search for lower states, in the DFT code (128 atoms): 926 s on 32 vCPUs (Intel Xeon).", "PBEsol relaxations and searches for lower states under strain of the perfect supercell, in the DFT code, 3 runs (128 atoms): 315 to 1,614 s each on 32 vCPUs (AMD EPYC).", "PBEsol relaxations and searches for lower states under strain, in the DFT code, 3 runs (128 atoms): 1,224 to 3,949 s each on 32 vCPUs (AMD EPYC, Intel Xeon).", "r²SCAN relaxation and search for lower states of the perfect supercell, in the DFT code (128 atoms): 304 s on 32 vCPUs (AMD EPYC).", "r²SCAN relaxation and search for lower states, in the DFT code (128 atoms): 1,082 s on 32 vCPUs (AMD EPYC).", "RPBE relaxation and search for lower states of the perfect supercell, in the DFT code (128 atoms): 116 s on 32 vCPUs (AMD EPYC).", "RPBE relaxation and search for lower states, in the DFT code (128 atoms): 838 s on 32 vCPUs (Intel Xeon)."]}